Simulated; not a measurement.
{"formula": "Li4SrP2", "space_group": "R-3m", "property": "Seebeck coefficient against doping and temperature", "of": {"carriers": "holes"}, "method": {"name": "Boltzmann equation at a constant relaxation time, on r²SCAN's bands with spin–orbit coupling", "program": "The DFT code and BoltzTraP2 26.3.1", "known_error": "In our only tests with gaps over 1 eV in r²SCAN, on three oxides and TiCoSb, whose gaps reach 2.2 eV, it fell short of all 14 measured coefficients, typically by a third."}, "notes": ["BoltzTraP2 interpolated the bands from 270 k-points that symmetry leaves distinct, and misses further points near the edges by about 1 meV.", "Each mass is that of one parabolic band with as many holes and the same conductivity or Seebeck coefficient.", "The values without an axis are for grains of all orientations side by side.", "While one sign of carrier conducts, the coefficient depends on how the relaxation time changes with energy, and not on its length. The second set of values has scattering in proportion to the density of states, which in doped crystals missed measurements by more, nearly always falling short, and sometimes had the wrong sign.", "The highest power factor is sought among the dopings of 10¹⁷ to 10²¹ per cm³ that give the coefficient the carriers' own sign, and leave the Fermi level within 0.5 eV of the gap.", "Doping only moves the Fermi level in the static crystal's bands, which is crude at 10²¹ per cm³. Phonon drag and polarons are left out, and whether the crystal can be so doped or so heated isn't calculated.", "The remaining notes are on the crystal's structure and ground state.", "The gap in r²SCAN is typically 20 to 30% too narrow, by our tests."], "structure": {"cell": {"a": 4.284, "c": 23.526}, "sites": [["Li", "6c", 0, 0, 0.1377], ["Li", "6c", 0, 0, 0.4298], ["Sr", "3a", 0, 0, 0], ["P", "6c", 0, 0, 0.2458]], "relaxed_in": "r²SCAN", "starting_structure": "a calculated one from the Materials Project"}, "values": {"net_doping_per_cm3": [1e+18, 1e+19, 1e+20, 1e+21], "seebeck_coefficient_microvolt_per_K": {"300 K": [520, 325, 150, 36], "600 K": [615, 418, 226, 74], "900 K": [667, 471, 277, 111]}, "seebeck_coefficient_with_scattering_by_density_of_states_microvolt_per_K": {"300 K": [434, 247, 104, 13], "600 K": [550, 354, 171, 30], "900 K": [603, 408, 216, 51]}, "seebeck_coefficient_by_axis_microvolt_per_K": {"a": {"300 K": [520, 326, 150, 36], "600 K": [615, 418, 226, 71], "900 K": [666, 470, 275, 107]}, "c": {"300 K": [517, 323, 147, 42], "600 K": [614, 417, 226, 95], "900 K": [671, 481, 288, 136]}}, "conductivity_over_relaxation_time_1e18_per_ohm_m_s": {"300 K": [0.039, 0.39, 3.9, 33], "600 K": [0.038, 0.38, 3.7, 32], "900 K": [0.035, 0.35, 3.5, 29]}, "conductivity_over_relaxation_time_by_axis_1e18_per_ohm_m_s": {"a": {"300 K": [0.05, 0.5, 5.1, 44], "600 K": [0.049, 0.49, 4.9, 41], "900 K": [0.046, 0.46, 4.5, 38]}, "c": {"300 K": [0.016, 0.16, 1.6, 12], "600 K": [0.015, 0.15, 1.5, 13], "900 K": [0.014, 0.14, 1.4, 13]}}, "undoped_seebeck_coefficient_microvolt_per_K": {"900 K": -196}, "undoped_seebeck_coefficient_with_scattering_by_density_of_states_microvolt_per_K": {"900 K": -148}, "undoped_seebeck_coefficient_by_axis_microvolt_per_K": {"a": {"900 K": 23}, "c": {"900 K": -652}}, "undoped_conductivity_over_relaxation_time_1e18_per_ohm_m_s": {"900 K": 0.0025}, "undoped_conductivity_over_relaxation_time_by_axis_1e18_per_ohm_m_s": {"a": {"900 K": 0.0026}, "c": {"900 K": 0.0025}}, "undoped_carriers_of_each_sign_per_cm3": {"900 K": 2.9e+16}, "fermi_level_below_the_valence_band_top_eV": {"300 K": [-0.08, -0.02, 0.06, 0.27], "600 K": [-0.23, -0.11, 0.03, 0.26], "900 K": [-0.4, -0.22, -0.03, 0.24]}, "conductivity_mass_in_electron_masses": {"300 K": [0.73, 0.73, 0.72, 0.85], "600 K": [0.75, 0.75, 0.75, 0.89], "900 K": [0.8, 0.8, 0.81, 0.96]}, "seebeck_mass_in_electron_masses": {"300 K": [1.2, 1.2, 1.3, 1.2], "600 K": [1.3, 1.3, 1.3, 1.3], "900 K": [1.3, 1.3, 1.3, 1.4]}, "highest_power_factor_over_relaxation_time_1e10_W_per_m_K2_s": {"300 K": 8.8, "600 K": 22, "900 K": 38}, "doping_at_that_power_factor_per_cm3": {"300 K": 1e+20, "600 K": 3e+20, "900 K": 5e+20}, "seebeck_coefficient_at_that_power_factor_microvolt_per_K": {"300 K": 132, "600 K": 148, "900 K": 148}, "gap_of_these_bands_eV": 1.37}, "ground_state": {"method": "r²SCAN", "program": "dft", "energy_above_hull_meV_per_atom": 0, "magnetic_order": "none"}, "notes_on_the_results": {"notes": ["The bands have a gap of 1.37 eV, against a gap of 1.38 eV without spin–orbit coupling.", "Within 0.3 eV of their top, the valence bands have maxima at Γ (one valley) and at Γ (one valley, 0.03 eV lower).", "The undoped values hang on the gap, and the coefficient above all on the assumption that electrons and holes have the same relaxation time. At 900 K they hold only for a perfect crystal, since a real one's defects can outnumber so few carriers. At 300 and 600 K the gap is too wide for the sums to give them."]}, "run_times": {"this_property": ["r²SCAN+SOC single point with band energies, 3 runs (7 atoms, 81 k-points): from 4 s (bands at 48 k-points) to 11 s (bands at 126 k-points) on 16 vCPUs (AMD EPYC), summing to 24 s.", "BoltzTraP2, band interpolation and Boltzmann transport (7 atoms, 6 bands, 270 irreducible k-points): 6 s on 4 vCPUs (AMD EPYC).", "BoltzTraP2, band interpolation and search for valleys (7 atoms, 6 bands, 270 irreducible k-points): 4 s on 4 vCPUs (AMD EPYC).", "Together these used 7.1 vCPU-minutes."]}}